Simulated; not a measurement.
{"material": "amorphous Sn₅₇Ga₃₄In₉ oxide", "family": "amorphous oxide semiconductors", "design": {"base": "Sn", "second": "In", "second_percent": 9, "third": "Ga", "third_percent": 34, "fourth": null, "fourth_percent": 0}, "nominal_atomic_percent": {"Ga": 12.21, "In": 3.23, "O": 64.09, "Sn": 20.47}, "method": "One cell of this glass, which learned potentials quenched from the melt and DFT then relaxed. One cell's values scatter about the glass's. Springs kept the hot anions from pairing. So fast a quench leaves more disorder than a real glass has, and the composition may really crystallise or unmix. VASP then calculated the cells in r²SCAN+rVV10 at one k-point, without spin. A cell counts as relaxed if no force is over 0.15 eV/Å. A learned potential proposes how the ions follow a strain or a field, and directions in which it slides are pinned. That can leave one cell's modulus a fifth too high. The moduli are Voigt's averages, an upper bound. Neighbours are counted within 1.32 times the cation's usual distance to its three nearest anions, and their means are over the cations. The mean bond length averages each kind of bond's median. The formation energy is from the elements' crystals and molecules, whose runs had their own cutoff and k-meshes, with no correction. The electrons' responses are plain r²SCAN's. ε∞ is from our DFT code, by perturbation theory on a 3×3×3 mesh, with the cells as VASP had relaxed them. The ions' part of κ is VASP's, with Born charges from a finite field at one k-point. The spectrum is VASP's, of independent electrons on a 3×3×3 mesh, with the empty bands raised by HSE06's shift. Tauc's line is fitted where α is 30,000 to 200,000 per cm, and no gap is given where it ends well below the cells' lowest transitions. The index is at 633 nm, from our DFT code's ε∞, with that spectrum's dispersion.", "check_against_measurements": {"summary": "Against measurements on dense films and bulk glasses of oxides and oxynitrides, this method's mean error, and its root-mean-square error in a change, were: density 1% low and 5% (45 cases); Young's modulus 18% low and 21% (29 cases); index 1% high and 3% (34 cases); dielectric constant κ 3% low and 37% (76 cases); Tauc gap 13% low and 23% (31 cases, and 1 with no value). Over amorphous materials of all sorts, they were 1% high and 2% for 50 bond lengths, and 1% high and 13% for 53 coordination numbers. No formation energy or thermal conductivity was compared. Those cases had ε∞ from VASP's finite field at one k-point, so the index and κ with our DFT code's ε∞ haven't been compared with measurements.", "properties": {"density": {"bar": "met", "least_change_taken_as_resolved": "12%"}, "Young's modulus": {"bar": "missed, with an error in a change of 21% (23% among films), against a bar of 11% and 64% for predicting no change", "least_change_taken_as_resolved": "26%"}, "refractive index": {"bar": "missed, with an error in a change of 4.1% among films, against a bar of 3.5% and 19% for predicting no change", "least_change_taken_as_resolved": "7%"}, "dielectric constant κ": {"bar": "missed, with an error in a change of 37% (45% among films), against a bar of 15% and 90% for predicting no change", "least_change_taken_as_resolved": "57%"}, "mean bond length": {"bar": "missed, with an error in a change of 2.7% among films, against a bar of 2% and 22% for predicting no change", "least_change_taken_as_resolved": "4%"}, "mean coordination number": {"bar": "missed, with an error in a change of 13% (15% among films), against a bar of 10% and 69% for predicting no change", "least_change_taken_as_resolved": "17%"}}}, "atoms_in_the_cell": {"Ga": 13, "In": 3, "O": 66, "Sn": 21}, "density_g_per_cm3": 6.097, "youngs_modulus_gpa": 130.689, "mean_coordination": 5.459, "mean_bond_length_angstrom": 2.027, "formation_energy_ev_per_atom": -1.817, "static_dielectric_constant": 14.266, "refractive_index": 2.064, "bulk_modulus_gpa": 103.025, "shear_modulus_gpa": 50.71, "electronic_dielectric_constant": 4.064, "hse06_gap_between_levels_at_gamma_ev": 2.347, "failures": [], "structure_from_the_learned_potential": {"cubic_cell_side_angstrom": 10.952, "positions_angstrom": {"Ga": [[6.868, 0.296, 4.152], [10.475, 8.209, 1.16], [8.649, 1.959, 2.292], [1.848, 0.979, 5.579], [6.426, 4.59, 1.002], [6.309, 9.069, 6.047], [5.585, 2.022, 0.284], [3.827, 0.258, 1.21], [4.767, 6.339, 9.83], [8.549, 10.597, 0.915], [1.14, 10.59, 0.3], [2.205, 2.671, 10.567], [10.867, 9.522, 6.835]], "In": [[3.056, 3.691, 7.276], [6.823, 6.434, 7.25], [8.292, 0.83, 7.038]], "O": [[2.242, 4.409, 0.568], [9.806, 3.503, 5.384], [9.556, 9.508, 2.155], [2.62, 6.95, 1.814], [5.613, 0.198, 0.278], [0.27, 0.098, 5.657], [4.923, 8.182, 10.189], [3.373, 10.815, 5.434], [6.255, 5.055, 5.671], [2.938, 10.151, 10.48], [3.945, 9.423, 1.809], [8.622, 1.63, 0.427], [8.684, 5.823, 4.031], [3.743, 1.831, 0.06], [4.005, 2.592, 5.416], [1.614, 9.349, 3.6], [3.054, 3.093, 2.505], [7.766, 9.711, 10.443], [6.626, 2.266, 4.343], [6.932, 9.293, 7.955], [0.958, 3.893, 6.753], [8.745, 5.465, 6.686], [10.738, 6.996, 2.515], [4.912, 5.602, 0.657], [1.471, 9.395, 7.782], [5.616, 5.284, 8.598], [1.927, 0.557, 1.704], [10.701, 5.462, 8.784], [1.32, 1.004, 9.762], [1.162, 8.769, 0.59], [7.599, 0.439, 2.405], [4.858, 4.921, 3.443], [2.803, 6.71, 9.898], [8.365, 3.644, 2.828], [5.83, 3.024, 1.837], [5.212, 7.59, 6.443], [6.989, 1.154, 8.789], [9.569, 10.408, 7.975], [8.49, 4.124, 9.068], [6.349, 3.432, 10.448], [10.326, 1.195, 2.814], [2.251, 5.376, 3.826], [2.55, 1.426, 7.268], [0.35, 6.309, 5.126], [7.699, 7.873, 5.843], [0.156, 4.037, 2.889], [7.997, 5.549, 0.925], [7.755, 6.982, 9.057], [6.331, 0.183, 6.135], [9.722, 7.762, 10.494], [3.525, 7.693, 4.3], [4.465, 10.702, 8.215], [7.73, 2.916, 6.798], [8.581, 0.117, 4.955], [10.275, 10.689, 10.838], [10.532, 5.324, 0.401], [10.383, 8.763, 5.039], [1.416, 2.329, 4.432], [2.1, 3.792, 9.127], [0.449, 2.595, 0.452], [10.011, 2.085, 8.203], [5.826, 9.606, 4.249], [10.016, 7.92, 7.455], [3.25, 5.485, 6.447], [4.834, 2.664, 7.942], [4.478, 0.723, 2.978]], "Sn": [[9.604, 5.262, 2.299], [9.468, 7.047, 5.591], [1.28, 5.397, 10.077], [3.16, 8.248, 0.346], [1.111, 2.28, 2.42], [10.246, 10.414, 3.94], [3.793, 9.68, 3.807], [4.528, 6.118, 5.157], [7.864, 4.022, 4.944], [4.647, 1.107, 6.641], [8.778, 8.745, 8.876], [1.532, 7.324, 3.683], [4.77, 2.696, 3.567], [9.945, 3.976, 7.456], [0.76, 4.302, 4.83], [9.042, 5.823, 10.054], [3.345, 5.098, 2.066], [6.665, 3.28, 8.506], [2.493, 10.789, 8.584], [6.047, 10.272, 9.466], [10.19, 1.594, 10.085]]}}, "structure_relaxed_by_dft": {"cubic_cell_side_angstrom": 10.934, "positions_angstrom": {"Ga": [[6.849, 0.287, 4.141], [10.456, 8.204, 1.159], [8.63, 1.957, 2.286], [1.843, 0.991, 5.582], [6.425, 4.589, 1.025], [6.289, 9.058, 6.045], [5.609, 2.01, 0.272], [3.827, 0.268, 1.205], [4.789, 6.342, 9.815], [8.517, 10.575, 0.916], [1.134, 10.58, 0.296], [2.202, 2.67, 10.543], [10.857, 9.496, 6.832]], "In": [[3.064, 3.689, 7.272], [6.813, 6.42, 7.237], [8.288, 0.823, 7.026]], "O": [[2.223, 4.408, 0.573], [9.789, 3.491, 5.368], [9.541, 9.499, 2.161], [2.618, 6.95, 1.814], [5.607, 0.18, 0.29], [0.26, 0.109, 5.666], [4.939, 8.199, 10.169], [3.367, 10.801, 5.435], [6.244, 5.051, 5.653], [2.947, 10.135, 10.458], [3.944, 9.405, 1.813], [8.589, 1.639, 0.413], [8.676, 5.813, 4.03], [3.752, 1.835, 0.039], [4.004, 2.59, 5.416], [1.582, 9.358, 3.576], [3.053, 3.089, 2.492], [7.739, 9.668, 10.437], [6.615, 2.262, 4.341], [6.926, 9.266, 7.943], [0.96, 3.87, 6.742], [8.738, 5.454, 6.687], [10.723, 6.984, 2.512], [4.909, 5.607, 0.66], [1.506, 9.356, 7.737], [5.601, 5.263, 8.571], [1.925, 0.57, 1.696], [10.694, 5.454, 8.766], [1.311, 0.997, 9.733], [1.164, 8.753, 0.578], [7.565, 0.442, 2.391], [4.854, 4.929, 3.436], [2.819, 6.708, 9.884], [8.334, 3.652, 2.807], [5.817, 3.012, 1.839], [5.182, 7.579, 6.449], [6.985, 1.142, 8.79], [9.564, 10.395, 7.988], [8.501, 4.096, 9.064], [6.352, 3.448, 10.436], [10.313, 1.199, 2.812], [2.238, 5.371, 3.8], [2.549, 1.429, 7.273], [0.353, 6.302, 5.128], [7.676, 7.853, 5.816], [0.143, 4.032, 2.885], [7.99, 5.567, 0.926], [7.729, 6.959, 9.055], [6.326, 0.181, 6.129], [9.717, 7.745, 10.469], [3.499, 7.7, 4.31], [4.458, 10.671, 8.2], [7.711, 2.906, 6.785], [8.573, 0.102, 4.942], [10.242, 10.668, 10.818], [10.52, 5.311, 0.401], [10.37, 8.741, 5.033], [1.429, 2.333, 4.418], [2.101, 3.804, 9.107], [0.432, 2.589, 0.443], [10.005, 2.073, 8.167], [5.806, 9.579, 4.244], [9.984, 7.898, 7.451], [3.211, 5.467, 6.401], [4.834, 2.654, 7.943], [4.467, 0.721, 2.986]], "Sn": [[9.586, 5.26, 2.292], [9.451, 7.032, 5.585], [1.284, 5.403, 10.059], [3.163, 8.242, 0.349], [1.107, 2.291, 2.41], [10.25, 10.398, 3.935], [3.778, 9.68, 3.804], [4.514, 6.12, 5.148], [7.846, 4.005, 4.932], [4.648, 1.105, 6.64], [8.761, 8.729, 8.873], [1.521, 7.323, 3.676], [4.757, 2.695, 3.565], [9.94, 3.966, 7.439], [0.771, 4.299, 4.824], [9.033, 5.807, 10.035], [3.342, 5.096, 2.057], [6.665, 3.265, 8.499], [2.49, 10.761, 8.566], [6.017, 10.218, 9.465], [10.156, 1.588, 10.055]]}}, "run_times": ["r²SCAN response to a field in our DFT code, 4 runs (103 atoms): 30 to 36 s each on one H100."]}